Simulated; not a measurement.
{"property": "adsorption energy", "adsorbate": "BBr3", "adsorbate_name": "boron tribromide", "adsorbate_formula": "BBr3", "surface": "α-cristobalite SiO₂(101) with 4.9 single silanols per nm²", "series": ["Adsorption of compounds of B on α-cristobalite SiO₂(101) with 4.9 single silanols per nm², changing the ligands", "Adsorption of the compounds MBr3 on α-cristobalite SiO₂(101) with 4.9 single silanols per nm², changing the central atom M", "Adsorption of BBr3 on the metals, nitrides and oxides that meet in selective deposition, changing the surface"], "definition": "The energy of the slab with one adsorbate, less those of the relaxed clean slab and the free adsorbate, so that a negative one means binding. It has no zero-point, thermal or spin–orbit term.", "method": "Plane-wave PAW DFT, with a dipole correction and Gaussian smearing of 0.01 eV, extrapolated to none. r²SCAN+rVV10 relaxed the slabs at a cutoff of 570 eV with the Γ point. rev-vdW-DF2, RPBE-D3, HSE06-D3 and ωB97M-V are self-consistent single points on those structures, at 510 eV (570 for ωB97M-V). D3 is the dftd3 library's, with zero damping for RPBE and Becke–Johnson damping for HSE06. The free adsorbate is in a box, at Γ. The DFT code's cutoffs are the middle of a smooth edge, and its single points have its search for lower electronic states. The slab's runs have no spin, and that with the adsorbate was tested for a magnetic state.", "slab": "The slab was cut from the bulk crystal, with two sheets of tetrahedra. Its lowest layers are held at the bulk's places, and their cut bonds are capped with H. Its top was annealed with the learned potential PET-MAD-S 1.6, and r²SCAN+rVV10 then chose among several forms. Its cell has 64 O, 32 Si and 16 H, and one adsorbate on one side, which is 0.61 per nm².", "search": "The learned potential PET-MAD with D3 and another learned potential proposed poses from 208 starts and 48 further moves. DFT took a few steps in 11 trials, and went on to relax 5. The search was for the whole molecule, and didn't look for its reactions, whose products may lie much lower. One of DFT's starts was a structure from a separate study on the same slab. Whichever whole structure was lowest was relaxed further, with a tolerance of 0.005 eV/Å. Starts were put in contact, so a barrier may lie between the gas and a structure here.", "known_errors": "Against 14 measured energies of small molecules on hydroxylated silica, r²SCAN+rVV10 failed our check. It missed them by 0.51 eV on average (95% of their mean), mostly binding too strongly, and changes between like cases by 0.30 eV (326%). The other methods' errors in the energies were 83% in rev-vdW-DF2, 78% in RPBE-D3, 101% in HSE06-D3 and 93% in ωB97M-V. All but one of those cases set a powder against the best site of a small patch of glass, which has deep hollows and strained Si. They leave out additions across a Si–O bond, by a rule made after the first results. On quartz, the one crystal, r²SCAN+rVV10's error was 5%. None of those adsorbates had B or Br. In 76 adsorptions of molecules on silicon and, less often, its oxide and nitride, mostly weak ones, the mean differences from our values corrected to CCSD(T) were 8% (0.05 eV) for r²SCAN+rVV10, 10% for rev-vdW-DF2, 12% for ωB97M-V, 15% for RPBE-D3 and 17% for HSE06-D3. In 70 random cases, two searches that were at least as thorough as this one differed by over 0.05 eV in five (by up to 1.2 eV, or about 50%), and in a sixth only one of them found a minimum with the molecule whole. So a lower structure is missed in a few per cent or more. In 25 cases, 1.3 to 2 times the area moved the energy by 0.02 eV on average (1%), and 0.19 at most. In 27 cases on nine crystalline faces, a slab half as thick again moved it by 0.01 eV on average (1%) and 0.08 at most, but on rutile TiO₂(110) the thickness moved it by up to 0.3 eV (12%).", "doubts": ["Some of these results are doubtful; see the notes after them."], "adsorption_energy_eV": {"r²SCAN+rVV10": -0.95, "rev-vdW-DF2": -0.82, "RPBE-D3": -0.59, "HSE06-D3": -1.03, "ωB97M-V": -0.87}, "agreement": "The 5 functionals agree on the sign. They span 0.44 eV, or 46% of r²SCAN+rVV10's value.", "in_r²SCAN+rVV10": {"geometry": {"about": "A bond here is a distance within 0.4 Å of the sum of two covalent radii, or 0.3 Å with H.", "binding": "Its B is bonded to 1 O of the surface. It accepts 3 hydrogen bonds. Within the slab 1 O–H bond opened and 1 O–H bond formed.", "bonds_to_the_surface": {"adsorbate B (which had bonds to 3 Br) to surface O (which had bonds to 1 H and 1 Si)": {"ang": [1.38], "bond_index_ICOBI": [1.0]}}, "hydrogen_bonds_ang": [{"surface O–H···Br": 1.88}, {"surface O–H···Br": 2.43}, {"surface O–H···Br": 2.73}], "height_of_its_lowest_B_over_the_outermost_O_ang": 0.86, "its_most_changed_bonds_free_and_adsorbed_ang": {"B–Br": [[1.898, 2.255], [1.898, 2.008], [1.898, 1.998]]}, "angles_free_and_adsorbed_deg": {"at its bonded B": [[120.0, 120.0, 120.0], [104.5, 105.0, 113.1]]}, "largest_move_in_the_slab_but_for_H_ang": {"O": 0.24}, "shortest_distance_to_its_periodic_images_ang": 9.58}, "parts_of_the_energy_eV": {"straining_the_slab": 3.54, "straining_the_adsorbate": 2.09, "joining_the_two_in_those_shapes": -6.58}, "rVV10's_term_within_the_whole_eV": -0.33, "bader_charges_e": {"net_on_the_adsorbate's_atoms": 0.14, "at_its_closest_bonds_before_and_after": {"adsorbate B (which had bonds to 3 Br)": [1.73, 1.84], "surface O (which had bonds to 1 H and 1 Si)": [-1.46, -1.69]}}, "dipole_of_the_free_adsorbate_debye": 0.0, "shift_of_the_vacuum_level_on_adsorption_eV": 0.52, "vibrations": {"about": "Harmonic and unscaled. The slab is fixed but for atoms bonded to the adsorbate (unless 6.5 or more times as heavy as their partner), so some modes are partly the slab's. The zero-point change is with all of it fixed. The adsorbed list has only modes with over 12% of their kinetic energy on the adsorbate. Modes against the surface are rough, and those under 100 cm⁻¹ aren't listed.", "free_per_cm": [818, 816, 384, 279, 151, 151], "adsorbed_per_cm": [1224, 717, 666, 460, 379, 311, 178, 157, 132, 121], "change_of_zero_point_energy_on_adsorption_eV": 0.03}, "other_relaxed_structures": [{"binding": "Its B is bonded to 1 O of the surface. It accepts 1 hydrogen bond.", "closest_bonds": ["adsorbate B (which had bonds to 3 Br) to surface O (which had bonds to 1 H and 1 Si), 1.55 Å"], "energy_from_the_same_zero_eV": -0.8}, {"binding": "No atom of it is within bonding distance of the surface, and it has no ordinary hydrogen bond.", "energy_from_the_same_zero_eV": -0.46}], "structure": {"about": "In Å, from the slab's nearest atom, with z along the outward normal.", "cell_ang": [[12.857, 0.0, 0.0], [-2.052, 12.692, 0.0], [0.0, 0.0, 29.0]], "adsorbate": ["B -0.15 -0.21 1.35", "Br 0.35 -2.03 2.00", "Br -1.90 0.44 2.10", "Br 1.41 1.15 2.25"], "nearest_atoms_of_the_slab": ["O 0.00 0.00 0.00", "H 2.72 0.41 1.12", "H 0.25 2.89 1.01", "H -3.03 2.54 0.75", "Si -0.19 -0.75 -1.41", "O 3.44 0.02 0.42", "O -0.37 3.49 0.56", "H 3.41 -0.97 0.38", "O 0.71 -2.08 -1.50", "O -1.70 -1.21 -1.71", "O -3.68 2.97 0.18", "O 2.33 1.67 -1.32", "O -3.01 1.01 -1.49", "O -0.45 -4.44 -0.88"]}}, "orbital_levels_from_the_vacuum_eV": {"about": "A thin slab's edges differ from a thick crystal's, and may be those of either face. An empty level within 1.2 eV of the vacuum is left out.", "r²SCAN+rVV10": {"clean_slab_over_the_whole_zone": {"highest_filled": -8.31, "lowest_empty": -1.59}, "free_adsorbate": {"highest_filled": -7.3, "lowest_empty": -2.66}, "with_the_adsorbate_on_the_mesh": {"highest_filled": -6.97, "lowest_empty": -2.04, "shares_of_those_on_the_adsorbate": [0.93, 0.03]}}, "HSE06": {"clean_slab_over_the_whole_zone": {"highest_filled": -9.17, "lowest_empty": -1.4}, "free_adsorbate": {"highest_filled": -7.89, "lowest_empty": -2.47}, "with_the_adsorbate_on_the_mesh": {"highest_filled": -7.5, "lowest_empty": -1.84, "shares_of_those_on_the_adsorbate": [0.94, 0.05]}}}, "notes_on_the_results": {"doubts": ["It counts as whole, but has 1 B–Br bond stretched by over 18%, and so has gone part of the way to a reaction."]}, "runs_below": "They are those on the slab with its adsorbate, and any that ran out of memory. The references' had like inputs, and are left out with their warnings. The first steps were stopped after six on purpose, which the DFT code can call a failure.", "run_times": ["relaxations with a learned potential, and not DFT (116 atoms): 31 s on one shared H100.", "search for poses with the learned potential PET-MAD-S 1.6.0 and D3 (116 atoms): 1,308 s on 16 vCPUs (AMD EPYC).", "r²SCAN+rVV10 first steps from several poses in the DFT code, 3 runs (116 atoms): 150 to 332 s each on 8 vCPUs (AMD EPYC).", "r²SCAN+rVV10 relaxation, 5 runs (116 atoms): 38 to 144 s each on 8 vCPUs (AMD EPYC, AMD EPYC 9755).", "r²SCAN+rVV10 forces at displaced structures, for vibrations, in the DFT code (116 atoms): 1,308 s on 8 vCPUs (AMD EPYC 9755).", "r²SCAN+rVV10 single point, 3 runs (116 atoms): 132 to 286 s each on 8 vCPUs (AMD EPYC, AMD EPYC 9755).", "rev-vdW-DF2 and RPBE single points (116 atoms): 48 s on 8 vCPUs (AMD EPYC 9755).", "HSE06 single point (116 atoms): 535 s on 8 vCPUs (AMD EPYC 9755).", "run in the DFT code that needed more memory: 1,401 s on 8 vCPUs (AMD EPYC 9755).", "ωB97M-V single point (116 atoms): 878 s on 16 vCPUs (AMD EPYC 9755)."]}